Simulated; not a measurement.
{"kind": "a ferroelectric domain wall's energy and its barrier to moving", "material": "ZnSe", "phase": "wurtzite (P6₃mc), whose non-polar parent has flat hexagonal layers. That phase is assumed, and needn't be the stable one, nor switch in practice", "condition": "on its own relaxed lattice", "wall": "180° wall on (31-40), an IDB* with a kink every 3½ cells, whose step moves those kinks", "method": "Plane-wave PAW DFT at 0 K, with no applied field and no zero-point energy, in our DFT code, whose builds are named with the runs below. The main method is r²SCAN+rVV10, on whose forces the structures were relaxed. The periodic cell has 140 sites and two walls, and is 33 Å long. Its first two vectors are the single domain's, and its third was free. The two domains were joined at a plane and relaxed, from 3 starts. The learned potential PET-MAD then relaxed 15 shaken or shifted copies of one wall, and DFT tried 1 of the other forms that it found. The step is a climbing elastic band of 7 images, on which one wall moves by 0.96 Å to its next like place, everywhere at once. PET-MAD relaxed 4 starting paths, and DFT 2 of them, with steps that the potential proposed. All that was done again in r²SCAN and PBEsol, each from its own relaxed crystal. The values in LDA and HSE06 are single points on the main method's structures, stretched to each one's own lattice, which tend to agree better than separate relaxations would. Our DFT code's energies are on a 3×2×1 k-mesh through Γ, where the relaxations had it shifted, at a cutoff of 450 eV (300 in HSE06). Its search for lower electronic states was on for each of those points, which were closed shells, without spin. A real wall moves far more easily, by small nuclei and with the help of heat.", "numerical_checks": "In a few early wurtzites and PbTiO₃, VASP's wall energies and barriers on the same structures lay within 3% of these. In 19 walls a search three times as wide changed no energy by over 0.1%, and lowered no barrier by over 3.4 mJ/m² (7%). In short cells of 17 wurtzites and PbTiO₃ the RPA's wall energies lay 3 to 14% over r²SCAN's, and its barriers within 9%. In AgI, CuI and CuBr its energies were 25 to 290% higher, and its barriers up to 41%. In nine fluorites its energies lay within 3%, but for the Pbca wall's, which were about 10 mJ/m² (35 to 71%) lower, and its barriers were up to 54% higher. In longer cells GaN's values moved by under 1%, and the energy and barrier of PbTiO₃'s 90° wall by 1.5 and 11%.", "series": ["Domain walls in ZnSe, on its own relaxed lattice, changing the wall", "The 180° wall on (31-40), an IDB* with a kink every 3½ cells, whose step moves those kinks, in bulk ZnSe that is strained across its polar axis, changing the biaxial strain", "The 180° wall on (31-40), an IDB* with a kink every 3½ cells, whose step moves those kinks, in crystals of the wurtzite family on their own lattices, changing the crystal"], "lab_check": "No measured barrier or binding energy was found, nor any directly measured wall energy, so those are unchecked. The main method met five of six marks on walls' structure and gap, which were set beforehand. At GaN's (10-10) wall one domain's Ga layers lie 7.5 pm along c from the other's N layers, against a measured 8 ± 1 (7% less), and the wall expands by 4.7 pm, against 0 ± 4, which is the miss (1.7% of the planes' spacing; Labat et al., doi:10.1021/acsnano.5b03857). That plane is lower than (11-20), as is seen. The gap there is unchanged within 0.4%, where luminescence suggests a fall of 0.55% (arXiv:1607.04036). That met its mark only barely, so small changes of a gap shouldn't be trusted. In GaN with 31% Sc, the steps between facing columns are 2% larger for the metals, and 15% smaller for N, than those imaged in a film that its authors modelled at that share (arXiv:2312.08645).", "wall_energy_mJ_per_m2": {"r²SCAN+rVV10": 168.2, "r²SCAN": 151.3, "PBEsol": 151.1, "LDA": 173.2, "HSE06": 138.3}, "barrier_to_one_step_mJ_per_m2": {"r²SCAN+rVV10": 59.9, "r²SCAN": 59.1, "PBEsol": 61.8, "LDA": 66.4, "HSE06": 57.4}, "agreement": "The methods agree on the sign of the wall's energy, and span 20% of the largest value. The methods agree on the sign of the barrier, and span 14% of the largest value.", "frame": "The wall lies in the xy plane, with the domain A above it and B below, and a step moves it upwards, so that B grows. From the non-polar parent, A's cations are shifted against its anions towards +x, and B's towards −x, and at a 90° wall both towards +z as well. A row is a line of atoms along x.", "in_r²SCAN+rVV10": {"single_domain": {"lattice_Å": {"a": 3.981, "c": 6.546}, "change_of_polarisation_as_the_wall_passes_by_Berry_phases_µC_per_cm2": 116.6}, "expansion_across_the_wall_pm": 9, "offset_of_A's_cation_lattice_from_B's_along_x_and_y_pm": [116, 0], "rows_across_the_wall": {"columns": "element, height above the wall (Å), shift along x (Å) from the middle of its three anions in the basal plane and the two along c", "rows": ["Zn -7.8 -0.827", "Zn -7.5 -0.826", "Zn -6.9 -0.826", "Zn -6.5 -0.825", "Zn -5.9 -0.830", "Zn -5.6 -0.824", "Zn -4.9 -0.833", "Zn -4.6 -0.828", "Zn -4.0 -0.832", "Zn -3.7 -0.821", "Zn -3.0 -0.826", "Zn -2.7 -0.810", "Zn -2.1 -0.741", "Zn -1.8 -0.813", "Zn -1.1 -0.746", "Zn -0.8 -0.724", "Zn -0.2 -0.734", "Zn 0.2 0.734", "Zn 0.8 0.724", "Zn 1.1 0.746", "Zn 1.8 0.813", "Zn 2.1 0.741", "Zn 2.7 0.810", "Zn 3.0 0.826", "Zn 3.7 0.821", "Zn 4.0 0.832", "Zn 4.6 0.828", "Zn 4.9 0.833", "Zn 5.6 0.824", "Zn 5.9 0.831", "Zn 6.5 0.825", "Zn 6.9 0.826", "Zn 7.5 0.826", "Zn 7.8 0.827", "Zn 8.4 0.826"]}, "bonds_and_charges": {"about": "An ion's neighbours are the counter-ions within 1.27 times the mean of its three shortest bonds.", "in_a_domain": {"Zn": {"ions_by_number_of_neighbours": {"4": 2}, "shortest_mean_longest_bond_Å": [2.442, 2.444, 2.447], "least_and_most_Bader_charge": [0.84, 0.84]}, "Se": {"least_and_most_Bader_charge": [-0.84, -0.84]}}, "within_2.9_Å_of_the_wall": {"Zn": {"ions_by_number_of_neighbours": {"4": 12}, "shortest_mean_longest_bond_Å": [2.412, 2.442, 2.479], "least_and_most_Bader_charge": [0.84, 0.84]}, "Se": {"least_and_most_Bader_charge": [-0.85, -0.83]}}, "the_same_at_the_top_of_the_step": {"Zn": {"ions_by_number_of_neighbours": {"3": 1, "4": 11}, "shortest_mean_longest_bond_Å": [2.387, 2.438, 2.501], "least_and_most_Bader_charge": [0.84, 0.85]}, "Se": {"least_and_most_Bader_charge": [-0.91, -0.83]}}}, "step": {"wall's_area_in_the_cell_Å2": 94.0, "images'_energies_meV": [0, 76, 270, 351, 220, 351, 262, 80, 0], "share_of_the_step's_dipole_by_formal_charges": [0.0, 0.06, 0.18, 0.3, 0.5, 0.7, 0.83, 0.94, 1.0], "furthest_move": "Zn, by 1.18 Å", "order": "The cell's 2 moving rows go one after another."}}, "in_r²SCAN": {"lattice_Å": {"a": 4.0, "c": 6.573}, "change_of_polarisation_as_the_wall_passes_by_Berry_phases_µC_per_cm2": 115.3}, "in_PBEsol": {"lattice_Å": {"a": 3.976, "c": 6.534}, "change_of_polarisation_as_the_wall_passes_by_Berry_phases_µC_per_cm2": 116.8}, "band_edges": {"about": "On the k-mesh, with the potentials lined up in the middles of the domains.", "r²SCAN+rVV10": {"gap_of_a_single_domain_eV": 1.935, "gap_of_the_cell_with_walls_eV": 1.973, "shifts_of_its_valence_and_conduction_edges_eV": [-0.01, 0.03]}, "HSE06": {"gap_of_a_single_domain_eV": 2.377, "gap_of_the_cell_with_walls_eV": 2.418, "shifts_of_its_valence_and_conduction_edges_eV": [-0.01, 0.03]}}, "structure_in_r²SCAN+rVV10": {"about": "The atoms within 5.5 Å of the plane where the domains were joined, in Å.", "cell": [[6.546, 0.0, 0.0], [0.0, 14.355, 0.0], [0.001, 8.278, 33.654]], "atoms": ["Zn 2.685 -1.229 -5.001", "Se 0.241 -1.219 -4.968", "Zn -0.584 7.075 -4.665", "Se 3.516 7.055 -4.670", "Zn 2.686 9.261 -4.036", "Se 0.241 9.277 -4.008", "Zn -0.579 3.213 -3.701", "Se 3.524 3.200 -3.734", "Zn 2.691 5.393 -3.076", "Se 0.250 5.416 -3.075", "Zn -0.574 -0.657 -2.727", "Se 3.529 -0.681 -2.774", "Zn 2.673 1.515 -2.216", "Se 0.214 1.553 -2.112", "Zn -0.576 9.839 -1.764", "Se 3.528 9.808 -1.809", "Zn 2.669 12.001 -1.244", "Se 0.213 12.043 -1.136", "Zn -0.587 6.031 -0.881", "Se 3.497 5.945 -0.850", "Zn 2.679 8.138 -0.265", "Se 0.220 8.191 -0.172", "Zn 0.584 2.114 0.267", "Se 3.042 2.061 0.173", "Zn 3.850 4.221 0.882", "Se -0.234 4.307 0.852", "Zn 0.592 12.606 1.247", "Se 3.049 12.564 1.139", "Zn 3.839 0.414 1.766", "Se -0.266 0.445 1.811", "Zn 0.590 8.738 2.217", "Se 3.049 8.700 2.114", "Zn 3.837 10.910 2.731", "Se -0.267 10.933 2.777", "Zn 0.572 4.860 3.078", "Se 3.013 4.837 3.077", "Zn 3.842 7.040 3.703", "Se -0.262 7.052 3.734", "Zn 0.577 0.990 4.040", "Se 3.022 0.976 4.010", "Zn 3.846 3.178 4.667", "Se -0.254 3.198 4.671", "Zn 0.577 11.482 5.003", "Se 3.021 11.471 4.973"]}, "run_times": ["r²SCAN+rVV10 relaxation of the unit cell in our DFT code, with starts or steps proposed by the learned potential PET-MAD, and its Berry phases (4 atoms): 87 s on 8 vCPUs (Intel Xeon).", "r²SCAN+rVV10 relaxations and elastic bands of a clean wall in our DFT code, with starts or steps proposed by the learned potential PET-MAD (140 atoms): 4,230 s on 16 vCPUs (AMD EPYC 9R45).", "r²SCAN+rVV10 single points in our DFT code, with a search for lower electronic states (140 atoms): 216 s on 16 vCPUs (AMD EPYC 9R45).", "LDA relaxation of the unit cell in our DFT code, with starts or steps proposed by the learned potential PET-MAD, and its Berry phases (4 atoms): 85 s on 8 vCPUs (Intel Xeon).", "LDA single points in our DFT code, with a search for lower electronic states (140 atoms): 235 s on 16 vCPUs (Intel Xeon 6975P-C).", "HSE06 relaxation of the unit cell in our DFT code, with starts or steps proposed by the learned potential PET-MAD (4 atoms): 32 s on 8 vCPUs (AMD EPYC).", "HSE06 single points in our DFT code, with a search for lower electronic states (140 atoms): 69 s on one H100.", "r²SCAN relaxation of the unit cell in our DFT code, with starts or steps proposed by the learned potential PET-MAD, and its Berry phases (4 atoms): 35 s on 8 vCPUs (AMD EPYC).", "r²SCAN relaxations and elastic bands of a clean wall in our DFT code, with starts or steps proposed by the learned potential PET-MAD (140 atoms): 2,964 s on 16 vCPUs (AMD EPYC 9R45).", "r²SCAN single points in our DFT code, with a search for lower electronic states (140 atoms): 340 s on 16 vCPUs (Intel Xeon 6975P-C).", "PBEsol relaxation of the unit cell in our DFT code, with starts or steps proposed by the learned potential PET-MAD, and its Berry phases (4 atoms): 63 s on 8 vCPUs (Intel Xeon).", "PBEsol relaxations and elastic bands of a clean wall in our DFT code, with starts or steps proposed by the learned potential PET-MAD (140 atoms): 3,087 s on 16 vCPUs (AMD EPYC 9R45).", "PBEsol single points in our DFT code, with a search for lower electronic states (140 atoms): 388 s on 16 vCPUs (AMD EPYC 9755)."]}